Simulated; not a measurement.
{"material": "Im-3m Cr(111) on Pnma PtGe(101)", "family": "joints between two conductors", "design": {"substrate": "PtGe", "film": "Cr", "fit": 1}, "method": "One abrupt interface between two stoichiometric slabs in vacuum, at 0 K, with the film strained to the substrate. Indices are on the axes of each space group's standard setting. Each crystal was relaxed beforehand in r²SCAN+rVV10 in VASP. The learned potential PET-MAD ranked its faces and endings, and with D3 chose the arrangement, and but for magnetic metals and some other magnets set the film's thinning and inner displacements and each slab's far face, which DFT holds as they are. r²SCAN+rVV10 in our DFT code (PAW, 480 eV, dipole correction) relaxed up to 6 Å on each side of the interface, and the same atoms of each slab alone, for up to three pairs of endings. The values are those of the pair with the highest work of separation less the cost of its two cuts, which is the potential's less what the bare slabs gain in DFT.", "check_against_measurements": {"summary": "The works were compared with published values for 30 pairs. The 6 pairs of solid elements, whose values rest on estimated surface energies, were 0.27 J/m² off (root mean square), but the 24 of a metal on a carbide, nitride or boride, mostly measured as liquid drops and then raised by 28% (the median by which the solid metals' calculated surface energies exceed their liquids' measured surface tensions), were 1.3 J/m² too high on average, and their differences hardly beat predicting none (1.15 against 1.26 J/m²). The work functions of 41 faces, nearly all of elements, were 0.31 eV off, and 0.11 eV too low on average. Works between other compounds, and the distance, are unchecked. About a fifth of the library was added after this comparison: most of its magnets, ordered alloys and semimetals, every crystal of over 24 atoms, and those with Pr, Nd or a noble gas.", "properties": {"work of separation": {"bar": "missed, with an error in a change of 1.18 J/m², against a bar of 0.45 and 1.44 for predicting no change", "least_change_taken_as_resolved": "1.45 J/m²"}, "contact potential": {"bar": "missed, with an error in a change of 0.41 eV, against a bar of 0.30 and 0.82 for predicting no change", "least_change_taken_as_resolved": "0.45 eV"}}}, "warnings": ["r²SCAN makes chromium's moments several times too large, and its real order is a spin-density wave, so these values needn't be real chromium's.", "Chromium's calculated lattice constant is 2.3% over the measured one, so the strains aren't real chromium's.", "Nothing tests how far the two crystals would react in time, or whether this interface could be grown. Other faces, endings or oxygen contents can give very different values."], "caution": "Some of these results are doubtful; see the notes after them.", "substrate": {"formula": "PtGe", "space_group": "Pnma", "lattice_lengths_A": [5.757, 3.713, 6.092], "face": "(101)", "cells_in_the_ending": 1, "outer_planes_before_relaxing": "Pt₂Ge, Ge at 0.9 Å, Ge at 1.7 Å, Pt₂Ge at 2.5 Å", "on_the_relaxed_bare_face": "each element's outermost atom lies at a depth of 0.0 Å for Ge and 0.3 Å for Pt", "bare_work_function_eV": 4.98}, "film": {"formula": "Cr", "space_group": "Im-3m", "lattice_lengths_A": [2.951, 2.951, 2.951], "face": "(111)", "cells_in_the_ending": 1, "outer_planes_before_relaxing": "Cr, Cr at 0.9 Å, Cr at 1.7 Å, Cr at 2.6 Å", "space_group_note": "The group is that without the spins. The cell was relaxed in a magnetic order of lower symmetry.", "note": "The lattice lengths are the unstrained crystal's, and the bare levels the strained film's.", "bare_work_function_eV": 3.84}, "fit": "4 cells of Cr(111) on 2 of PtGe(101), with [1-21] along [010], in 62.2 Å² and 104 atoms; the film is strained by +2.7% and +0.4% in the plane and −1.7% along its normal", "values": {"work_of_separation_J_per_m2": 3.71, "shortest_distance_across_A": 2.47, "contact_potential_eV": -1.13}, "standard_errors": {"work_of_separation_J_per_m2": 0.06, "contact_potential_eV": 0.04, "shortest_distance_across_A": 0.03}, "definitions": {"work_of_separation_J_per_m2": "The energy to part the interface into two relaxed slabs, with the film still strained.", "shortest_distance_across_A": "The shortest distance between an atom of the substrate and one of the film.", "contact_potential_eV": "The film's work function less the substrate's, on the bare faces that join.", "standard_errors": "Rough allowances for tied endings, a field in a slab, charge in r²SCAN's bands or a semimetal's gap on the k-mesh. They aren't statistical, and leave out the method's own error."}, "search": ["the learned potential PET-MAD, with D3's dispersion, relaxed 32 placings of 2 pairs of endings, and has a work of separation of 4.84 J/m² for this one", "PtGe ends, before relaxing and in one cell of its face, in Pt₂Ge, Ge at 0.9 Å, Ge at 1.7 Å, Pt₂Ge at 2.5 Å", "Cr ends, before relaxing and in one cell of its face, in Cr, Cr at 0.9 Å, Cr at 1.7 Å, Cr at 2.6 Å", "the potential has no spin, and was given V in place of Cr", "in the search, magnetic Cr kept its bulk's structure throughout"], "other_endings": ["in the same DFT with PtGe ending in Ge, Pt₂Ge at 0.8 Å, Pt₂Ge at 2.5 Å, which ranks 0.12 J/m² behind: contact potential −1.22 eV and work of separation 3.58 J/m², with a bare work function of 5.06 eV for PtGe and Cr–Pt nearest across (its joined cell's furthest atom, of Pt, moved 1.24 Å; less sure, for a rearranged joined cell and the start of a reaction or of mixing)", "another pair of endings ties with the first, in this ranking or in the potential's alone, so its values could have come first"], "bonding": "shortest distance across 2.47 Å (Cr–Ge, the film's atom first); contacts within 1.17 times their covalent radii and 0.7 Å of both atoms' shortest: Cr–Ge 19.3 per nm² at 2.47–2.96 Å, Cr–Pt 35.3 per nm² at 2.61–3.15 Å", "magnetism": ["bulk Cr is antiferromagnetic, with 2.7 µB on Cr, which came lowest from 3 collinear starts in VASP's r²SCAN before it was relaxed, by 293 meV for each magnetic atom; longer and non-collinear orders weren't tried, and the real crystal's may differ", "in our DFT code's spheres, which differ from VASP's, its magnetic atoms nearest the interface have 2.7 to 3.1 µB on Cr, against 3.0 to 3.3 µB on Cr at the bare face; inside the slab they have 2.5 to 2.6 µB on Cr", "Cr's cells are counted as magnetic ones, and its slab's moments needn't cancel", "with spins started as in the bulk, the joined cell has 0.4 µB, and its parts −2.1"], "moments_of_the_structures_atoms_bohr_magnetons": [-0.0, -0.0, -0.0, -0.0, -0.0, -0.0, -0.0, -0.0, -0.0, 0.0, -0.0, -0.0, -0.0, 0.0, -0.01, 0.01, -0.01, -0.0, -0.0, 0.0, -0.01, -0.04, -0.01, 0.09, -0.0, -0.0, -0.0, -0.0, -0.0, -0.0, -0.0, -0.0, 0.0, -0.0, 0.0, -0.0, 0.0, -0.0, -0.0, -0.0, -0.02, 0.01, -0.0, -0.0, -0.0, 0.02, 0.08, -0.03, -3.32, 3.05, -2.64, 2.62, -2.52, 2.54, -2.55, 2.57, -2.55, 2.6, -2.6, 2.63, -2.68, 3.11, -3.32, 3.05, -2.64, 2.62, -2.52, 2.54, -2.53, 2.56, -2.52, 2.59, -2.58, 2.57, -2.71, 3.07, -3.32, 3.04, -2.64, 2.62, -2.52, 2.54, -2.52, 2.57, -2.53, 2.52, -2.61, 2.72, -2.62, 3.02, -3.32, 3.05, -2.64, 2.62, -2.51, 2.53, -2.52, 2.56, -2.44, 2.55, -2.58, 2.45, -2.68, 2.9], "structure": {"cell_A": [[7.426, 0.0, 0.0], [0.0, 8.381, 0.0], [0.0, 0.0, 38.4]], "symbols": "Pt Pt Ge Ge Ge Ge Pt Pt Pt Pt Ge Ge Ge Ge Pt Pt Pt Pt Ge Ge Ge Ge Pt Pt Pt Pt Ge Ge Ge Ge Pt Pt Pt Pt Ge Ge Ge Ge Pt Pt Pt Pt Ge Ge Ge Ge Pt Pt Cr Cr Cr Cr Cr Cr Cr Cr Cr Cr Cr Cr Cr Cr Cr Cr Cr Cr Cr Cr Cr Cr Cr Cr Cr Cr Cr Cr Cr Cr Cr Cr Cr Cr Cr Cr Cr Cr Cr Cr Cr Cr Cr Cr Cr Cr Cr Cr Cr Cr Cr Cr Cr Cr Cr Cr", "substrate_atoms": 48, "positions_from_the_learned_potential_A": [[2.78, 4.45, 7.78], [0.93, 0.19, 7.77], [0.93, 6.09, 7.51], [0.93, 2.66, 8.22], [2.79, 0.41, 9.28], [2.79, 5.34, 10.02], [2.78, 2.81, 10.17], [0.93, 6.99, 10.21], [2.79, 0.38, 11.79], [0.92, 4.57, 11.79], [0.93, 2.09, 11.88], [0.93, 7.05, 12.65], [2.78, 4.81, 13.47], [2.74, 1.38, 14.22], [2.85, 7.29, 14.33], [0.86, 3.1, 14.27], [2.66, 4.88, 15.91], [0.82, 0.61, 15.9], [0.9, 6.59, 16.53], [0.96, 3.08, 16.75], [2.86, 0.73, 17.38], [4.14, 4.94, 19.31], [2.97, 3.04, 18.3], [0.37, 7.05, 19.13], [6.49, 4.45, 7.78], [4.64, 0.19, 7.77], [4.64, 6.09, 7.51], [4.64, 2.66, 8.22], [6.5, 0.41, 9.28], [6.5, 5.34, 10.02], [6.49, 2.81, 10.17], [4.65, 6.99, 10.21], [6.5, 0.38, 11.79], [4.64, 4.57, 11.79], [4.64, 2.09, 11.88], [4.64, 7.05, 12.65], [6.5, 4.81, 13.47], [6.46, 1.4, 14.15], [6.52, 7.23, 14.31], [4.55, 3.08, 14.28], [6.42, 4.82, 15.96], [5.06, 0.58, 16.15], [4.56, 6.52, 16.23], [4.79, 3.04, 16.71], [6.56, 0.71, 18.18], [6.64, 4.97, 18.36], [0.32, 2.83, 19.17], [3.03, 6.83, 18.27], [6.6, 0.75, 30.89], [5.36, 7.04, 30.05], [0.41, 7.04, 29.21], [6.6, 0.75, 28.38], [5.36, 7.04, 27.54], [0.41, 7.04, 26.7], [6.6, 0.75, 25.87], [5.36, 7.04, 25.03], [0.41, 7.04, 24.19], [6.6, 0.75, 23.35], [5.36, 7.04, 22.52], [0.41, 7.04, 21.68], [6.6, 0.75, 20.84], [5.36, 7.04, 20.01], [6.6, 4.94, 30.89], [5.36, 2.85, 30.05], [0.41, 2.85, 29.21], [6.6, 4.94, 28.38], [5.36, 2.85, 27.54], [0.41, 2.85, 26.7], [6.6, 4.94, 25.87], [5.36, 2.85, 25.03], [0.41, 2.85, 24.19], [6.6, 4.94, 23.35], [5.36, 2.85, 22.52], [0.41, 2.85, 21.68], [6.6, 4.94, 20.84], [5.36, 2.85, 20.01], [2.88, 2.85, 30.89], [1.64, 0.75, 30.05], [4.12, 0.75, 29.21], [2.88, 2.85, 28.38], [1.64, 0.75, 27.54], [4.12, 0.75, 26.7], [2.88, 2.85, 25.87], [1.64, 0.75, 25.03], [4.12, 0.75, 24.19], [2.88, 2.85, 23.35], [1.64, 0.75, 22.52], [4.12, 0.75, 21.68], [2.88, 2.85, 20.84], [1.64, 0.75, 20.01], [2.88, 7.04, 30.89], [1.64, 4.94, 30.05], [4.12, 4.94, 29.21], [2.88, 7.04, 28.38], [1.64, 4.94, 27.54], [4.12, 4.94, 26.7], [2.88, 7.04, 25.87], [1.64, 4.94, 25.03], [4.12, 4.94, 24.19], [2.88, 7.04, 23.35], [1.64, 4.94, 22.52], [4.12, 4.94, 21.68], [2.88, 7.04, 20.84], [1.64, 4.94, 20.01]], "relaxed_positions_A": [[2.78, 4.45, 7.78], [0.93, 0.19, 7.77], [0.93, 6.09, 7.51], [0.93, 2.66, 8.22], [2.79, 0.41, 9.28], [2.79, 5.34, 10.02], [2.78, 2.81, 10.17], [0.93, 6.99, 10.21], [2.79, 0.38, 11.79], [0.92, 4.57, 11.79], [0.93, 2.09, 11.88], [0.93, 7.05, 12.65], [2.78, 4.81, 13.47], [2.76, 1.4, 14.2], [2.83, 7.3, 14.31], [0.89, 3.13, 14.29], [2.66, 4.9, 15.92], [0.9, 0.59, 15.88], [0.88, 6.57, 16.46], [0.98, 3.06, 16.75], [2.92, 0.74, 17.38], [4.18, 4.96, 19.34], [2.97, 3.05, 18.33], [0.35, 7.1, 19.03], [6.49, 4.45, 7.78], [4.64, 0.19, 7.77], [4.64, 6.09, 7.51], [4.64, 2.66, 8.22], [6.5, 0.41, 9.28], [6.5, 5.34, 10.02], [6.49, 2.81, 10.17], [4.65, 6.99, 10.21], [6.5, 0.38, 11.79], [4.64, 4.57, 11.79], [4.64, 2.09, 11.88], [4.64, 7.05, 12.65], [6.5, 4.81, 13.47], [6.49, 1.4, 14.16], [6.53, 7.25, 14.34], [4.58, 3.1, 14.24], [6.37, 4.82, 15.94], [5.06, 0.6, 16.16], [4.55, 6.55, 16.16], [4.72, 3.09, 16.66], [6.62, 0.75, 18.09], [6.67, 5.0, 18.33], [0.27, 2.84, 19.12], [3.02, 6.81, 18.24], [6.59, 0.75, 30.97], [5.35, 7.04, 30.13], [0.4, 7.04, 29.29], [6.59, 0.75, 28.46], [5.35, 7.04, 27.62], [0.4, 7.04, 26.78], [6.59, 0.75, 25.95], [5.35, 7.04, 25.08], [0.39, 7.05, 24.24], [6.6, 0.75, 23.38], [5.36, 7.06, 22.52], [0.41, 7.06, 21.7], [6.69, 0.76, 20.77], [5.26, 7.26, 19.92], [6.59, 4.95, 30.97], [5.35, 2.85, 30.13], [0.4, 2.85, 29.29], [6.59, 4.95, 28.46], [5.35, 2.85, 27.62], [0.4, 2.85, 26.78], [6.59, 4.95, 25.95], [5.35, 2.85, 25.09], [0.4, 2.84, 24.25], [6.58, 4.95, 23.39], [5.36, 2.83, 22.54], [0.41, 2.84, 21.74], [6.53, 4.94, 20.83], [5.22, 2.67, 19.99], [2.87, 2.85, 30.97], [1.64, 0.75, 30.13], [4.11, 0.75, 29.29], [2.87, 2.85, 28.46], [1.64, 0.75, 27.62], [4.11, 0.75, 26.78], [2.87, 2.85, 25.95], [1.64, 0.75, 25.09], [4.12, 0.75, 24.24], [2.87, 2.85, 23.43], [1.66, 0.75, 22.54], [4.11, 0.75, 21.72], [2.85, 2.89, 20.93], [1.86, 0.77, 19.89], [2.87, 7.04, 30.97], [1.64, 4.95, 30.13], [4.11, 4.95, 29.29], [2.87, 7.04, 28.46], [1.64, 4.95, 27.62], [4.11, 4.95, 26.78], [2.87, 7.04, 25.95], [1.63, 4.95, 25.1], [4.11, 4.95, 24.26], [2.87, 7.04, 23.41], [1.61, 4.95, 22.56], [4.1, 4.95, 21.81], [2.87, 7.02, 20.88], [1.65, 4.96, 20.04]], "largest_force_eV_per_A": 0.039}, "notes_on_the_results": {"warnings": ["The joined cell has rearranged, moving an atom of Ge in PtGe by 1.9 Å, and another search could end elsewhere.", "The crystals have begun to react or mix, and the values include that. These atoms have lost at least half of their shortest bonds to their own crystal, and are bonded to the other: 1 Ge of PtGe (from Pt to Cr)."]}, "run_times": ["structure search with the learned potential PET-MAD and D3 (104 atoms): 264 s on 16 vCPUs (AMD EPYC).", "r²SCAN+rVV10 relaxation of a slab in our DFT code, 6 runs (48 to 104 atoms): 68 to 1,483 s each on 16 vCPUs (Intel Xeon).", "r²SCAN+rVV10 single point of a slab in our DFT code, 2 runs (104 atoms): 243 to 302 s each on 60 vCPUs (AMD EPYC, Intel Xeon).", "r²SCAN+rVV10 single point of a slab in our DFT code, 3 runs (48 to 56 atoms): 55 to 89 s each on 16 vCPUs (Intel Xeon)."]}